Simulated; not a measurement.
{"formula": "MnSbSe2Cl", "space_group": "C2/m", "property": "magnetic ground state among collinear orders", "method": {"name": "r²SCAN+rVV10", "program": "dft", "known_error": "On insulators without a U in our tests, it told rightly whether a magnet has a net moment or is an antiferromagnet in 124 of 135, missed measured ordered moments by 0.4 μB on average, and gave an order to 9 of 22 that really have none. Its competing phases and elements may have used any of our builds. Put on one zero, their energies agreed within 0.13 meV per atom in nine of ten, but about one magnetic run in fifty ended in another state."}, "notes": ["The moments are spins alone, and a site's is that within a sphere whose radius is about 0.4 of its atom's shortest bond.", "A label such as Mn1 counts that element's sites, in the structure's order.", "The values with spin–orbit coupling rest on a further run, with no atom moved and the spins started along c. All the others leave it out.", "Without a U, the gap in r²SCAN+rVV10 of a compound with moments on an open d shell can be several times too narrow."], "caution": "Some of these results are doubtful; see the notes after them.", "values": {"magnetic_order": "antiferromagnetic", "kind_of_order_is_decided_in_this_method": true, "net_moment_μB_per_formula_unit": 0.0, "site_moments_μB": {"Mn1": [4.42, -4.42], "Mn2": [4.31, -4.31], "Cl": [0.06, -0.06]}, "with_spin_orbit": {"sizes_of_spin_moments_μB": {"Mn": {"from": 4.31, "to": 4.42}}}, "without_it_on_the_same_k_points": {"sizes_of_spin_moments_μB": {"Mn": {"from": 4.31, "to": 4.42}}}, "list_of_orders": [{"order": "the ground state's order (spins opposed in none of the Mn1–Mn1 pairs at 3.89 Å, none of the Mn2–Mn2 pairs at 3.89 Å, all of the Mn1–Mn2 pairs at 4.91 Å and all of the Mn1–Mn1 pairs at 6.76 Å)", "energy_meV_per_magnetic_atom": -24}, {"order": "spins opposed in all of the Mn1–Mn1 pairs at 3.89 Å, all of the Mn2–Mn2 pairs at 3.89 Å, all of the Mn1–Mn2 pairs at 4.91 Å and half of the Mn1–Mn1 pairs at 6.76 Å", "energy_meV_per_magnetic_atom": -23}, {"order": "spins opposed in none of the Mn1–Mn1 pairs at 3.89 Å, none of the Mn2–Mn2 pairs at 3.89 Å, all of the Mn1–Mn2 pairs at 4.91 Å and none of the Mn1–Mn1 pairs at 6.76 Å", "energy_meV_per_magnetic_atom": -20}, {"order": "parallel spins", "energy_meV_per_magnetic_atom": 0}]}, "structure": {"cell": {"a": 12.938, "b": 3.887, "c": 9.795, "beta": 92.41}, "sites": [["Mn", "2a", 0, 0, 0], ["Mn", "2c", 0, 0, 0.5], ["Sb", "4i", 0.2819, 0, 0.3032], ["Se", "4i", 0.0787, 0, 0.7501], ["Se", "4i", 0.3632, 0, 0.5533], ["Cl", "4i", 0.3807, 0, 0.9278]], "relaxed_in": "r²SCAN+rVV10", "starting_structure": "a calculated one, made by putting other elements into a structure from the Materials Project or the Crystallography Open Database and relaxing it with the learned potential PET-OMat"}, "ground_state": {"method": "r²SCAN+rVV10", "program": "dft", "energy_above_hull_meV_per_atom": 10}, "notes_on_the_results": {"notes": ["By their coarse meshes of k-points, the list's energies can be several meV off.", "Spins are parallel out to 3.89 Å, and opposed in all of the Mn1–Mn2 pairs at 4.90 Å and in all at 6.25 Å. The spins form alternating (1 0 −1) layers, 4.0 Å apart.", "This is the lowest state found from 12 collinear starts. The list's distances and energies, per Mn, are from rougher runs with fewer k-points, on the structure relaxed from parallel spins. With the two compared states relaxed and with the full k-points, this state lies 23 meV per Mn below parallel spins. The list leaves out further states, from −19.3 up."]}}